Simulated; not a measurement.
{"formula": "LaPd4Pt2", "space_group": "I4/mmm", "property": "surface energy and work function", "of": {"face": "(1 0 1)", "termination": "half a plane of La, with Pt at 1.05 Å beneath it as cut"}, "method": {"name": "r²SCAN on a slab", "program": "dft", "known_error": "In our r²SCAN tests, work functions were 0.2 eV too low on average and up to 0.7 (37 faces of 16 crystals), and five elements' mean surface energies within 21% of measurement; compounds' are untested."}, "notes": ["The surface stress is rough: in our test on one face of a metal, it went from 0.8 to 1.9 N/m with the mesh and the thickness.", "The cut leaves half of one plane on each side, and a face that ends in a whole plane can have very different values.", "The cut breaks 20.6 La–Pd (2.82 to 3.32 Å), 13.7 Pd–Pt (2.77 Å), 6.9 Pd–Pd (2.82 Å) and 3.4 Pt–Pt (2.68 Å) bonds per nm², for the two new faces together.", "The slab is bare and stoichiometric. A learned potential (PET-OMat) chose its cut and starting positions, from which r²SCAN relaxed it. A reconstruction may have been missed, and no other thickness was tried.", "The values leave out spin–orbit coupling."], "values": {"surface_energy_J_per_m2": 1.56, "work_function_eV": 3.72, "tensile_surface_stress_averaged_over_directions_N_per_m": 1.8, "outer_atoms_move_out_from_slab_middle_A": {"La": -0.4}}, "structure": {"cell": {"a": 6.76, "c": 5.364}, "sites": [["La", "2a", 0, 0, 0], ["Pd", "8h", 0.2953, 0.2953, 0], ["Pt", "4d", 0, 0.5, 0.25]], "relaxed_in": "r²SCAN", "starting_structure": "a calculated one from the Alexandria database", "slab": {"atoms": 56, "thickness_A": 16.8, "surface_cell": {"a": 6.76, "b": 8.63, "gamma": 90.0}}}, "ground_state": {"method": "r²SCAN", "program": "dft", "energy_above_hull_meV_per_atom": 28, "magnetic_order": "none"}, "notes_on_the_results": {"notes": ["Another cut of this face gives 1.58 J/m²."]}, "run_times": {"this_property": ["The learned potential PET-OMat, first guess at the structure, which DFT may not use (7 atoms): 14 s on 4 vCPUs (AMD EPYC).", "The learned potential PET-OMat, screening and relaxations of candidate slabs, 3 runs (at most 112 atoms): from 51 s (1 face) to 4.2 min (12 faces) on 16 vCPUs, summing to 6.0 min.", "r²SCAN relaxation in a fixed cell, 4 runs (cell with vacuum): from 15 s (21 atoms, 49 k-points, 4 steps) to 95 s (28 atoms, 49 k-points, 4 steps) on 16 vCPUs, summing to 3.9 min.", "r²SCAN single point, 5 runs: from 21 s (21 atoms, 121 k-points, cell with vacuum) to 57 s (56 atoms, 56 k-points, cell with vacuum) on 16 vCPUs (AMD EPYC), summing to 2.5 min.", "r²SCAN single point, 3 runs (7 atoms): from 28 s (1,600 k-points) to 51 s (1,760 k-points) on 4 vCPUs (AMD EPYC), summing to 1.8 min.", "Together these used 3.4 vCPU-hours.", "These runs were for 4 cuts of its faces together."]}}